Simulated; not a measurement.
{"formula": "NiRh3", "space_group": "P4/mmm", "property": "relaxed structure and formation energy", "method": {"name": "r²SCAN", "program": "dft", "known_error": "On magnetic metals in our tests, it missed measured formation enthalpies by 0.08 eV per atom and volumes by 2% on average. Its competing phases and elements may have used any of our builds. Put on one zero, their energies agreed within 0.13 meV per atom in nine of ten, but about one magnetic run in fifty ended in another state."}, "notes": ["A learned potential took the relaxation's first steps, and DFT finished it. No distortion of lower symmetry was looked for, except any that an order of spins or orbitals brings, so the crystal may be unstable against one.", "The hull is built from a list of measured and predicted phases of these elements, in the same method. Most of those were relaxed by a learned potential and then loosely by DFT, which in a few left the potential's cell as it was.", "In our tests the cohesive energies of 22 transition metals missed by 0.4 eV per atom on average, and a compound carries its elements' errors in proportion.", "The states at the Fermi level are averaged over about 0.1 eV.", "A label such as Rh1 counts that element's sites, in the structure's order.", "The formation energy is relative to ferromagnetic fcc Ni and fcc Rh."], "caution": "Some of these results are doubtful; see the notes after them.", "structure": {"cell": {"a": 2.667, "c": 7.346}, "sites": [["Ni", "1a", 0, 0, 0], ["Rh", "1b", 0, 0, 0.5], ["Rh", "2h", 0.5, 0.5, 0.2417]], "relaxed_in": "r²SCAN", "before_relaxation": {"source": "a calculated one from the Alexandria database", "space_group": "P4/mmm", "cell": {"a": 2.713, "c": 7.317}, "sites": [["Ni", "1a", 0, 0, 0], ["Rh", "1b", 0, 0, 0.5], ["Rh", "2h", 0.5, 0.5, 0.2386]]}}, "values": {"formation_energy_eV_per_atom": 0.032, "energy_above_hull_meV_per_atom": 32, "cohesive_energy_eV_per_atom": 5.21, "band_gap_eV": 0.0, "states_at_fermi_level_per_eV_per_atom": 1.21, "unenhanced_sommerfeld_coefficient_mJ_per_K2_per_mol_of_atoms": 2.86, "density_g_per_cm3": 11.67, "volume_Å3_per_atom": 13.07, "magnetic_order": "antiferromagnetic", "kind_of_order_is_decided_in_this_method": false, "net_moment_μB_per_formula_unit": 0.0, "dimensions_of_bonding": 3, "is_polar": false, "nearest_neighbours_Å": {"Ni–Rh": 2.59, "Rh–Rh": 2.67}, "neighbours": {"Ni": "8 Rh at 2.59 Å and 4 Ni at 2.67 Å [cuboctahedron]", "Rh1": "12 Rh (4 at 2.67 and 8 at 2.68 Å) [cuboctahedron]", "Rh2": "4 Ni at 2.59 Å and 8 Rh (4 at 2.67 and 4 at 2.68 Å) [cuboctahedron]"}, "lowest_mixture_of_other_formulas": [{"formula": "Rh", "share_of_atoms": 0.688}, {"formula": "Ni4Rh", "space_group": "I4/m", "share_of_atoms": 0.312, "formation_energy_eV_per_atom": -0.002, "structure_is_from": "Alexandria"}], "energy_above_that_mixture_meV_per_atom": 32}, "notes_on_the_results": {"notes": ["Another structure of this formula, one built by analogy with a form of NiIr₃, in space group I4/mmm, lies 16 meV per atom below the crystal. That structure has a formation energy of 0.016 eV per atom and 13.1 Å³ per atom, and is listed with 4 atoms in its primitive cell. On its own mesh of k-points, that structure's gap is zero in r²SCAN.", "The magnetic order is undecided, since the lowest states are too close to rank with confidence. DFT often gives a metal weak moments that the real one lacks, so this one's may not be real."]}, "run_times": {"relaxation_and_ground_state": ["The learned potential PET-OMat, first guess at the structure, which DFT may not use (4 atoms): 9 s on 4 vCPUs (AMD EPYC).", "r²SCAN single point, 12 runs: from 3 s (4 atoms, 588 k-points, light settings) to 57 s (16 atoms, 162 k-points, spin-polarised, light settings) on 4 vCPUs, summing to 2.0 min.", "r²SCAN single point, 3 runs (spin-polarised): from 28 s (8 atoms, 1,944 k-points) to 30 s (16 atoms, 150 k-points, light settings) on 16 vCPUs (Intel Xeon), summing to 87 s.", "r²SCAN relaxation (4 atoms, 726 k-points, spin-polarised, 5 steps): 19 s on 4 vCPUs (Intel Xeon).", "r²SCAN relaxation, 2 runs (spin-polarised): 23 s (4 atoms, 3,888 k-points, 5 steps) and 63 s (8 atoms, 392 k-points, 6 steps) on 16 vCPUs (Intel Xeon).", "r²SCAN single point, 2 runs (8 atoms, 400 k-points, spin-polarised, light settings): 25 to 36 s each on 4 vCPUs (AMD EPYC).", "r²SCAN single point (16 atoms, 320 k-points, spin-polarised, light settings): 38 s on 16 vCPUs (AMD EPYC).", "r²SCAN single point with band energies (8 atoms, 1,944 k-points, bands at 213 k-points, spin-polarised): 25 s on 16 vCPUs (Intel Xeon).", "Together these used 77 vCPU-minutes."]}}